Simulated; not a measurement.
{"formula": "Nb2SiTe4", "space_group": "P2_1/c", "property": "point defect", "of": {"defect": "interstitial H"}, "method": {"name": "DD-RSH-CAM supercell at one k-point, with the atoms held where r²SCAN+rVV10 left them after a search in PBEsol, and corrected for its size", "program": "VASP 6.6.1, with our DFT code for the band gap and the permittivities, our DFT code for the step to the valence-band top, and pydefect 0.10.1 for the correction", "known_error": "This sort of defect wasn't checked systematically, but donors' levels deeper than 0.1 eV were 0.4 eV from measured ones on average, and anion vacancies' 0.2 eV. Any check of this hybrid's levels against measurement, here or in the notes, used r²SCAN's step from the supercell's highest filled level to the valence-band top. None was repeated with the hybrid's own step, which is used here. That step is calculated in our DFT code, and is taken to be the same in VASP."}, "notes": ["Only its likeliest places were calculated, so a lower one may have been missed. Only the nearest neighbours are listed, so longer bonds may be left out."], "caution": "Some of these results are doubtful; see the notes after them.", "values": {"host_band_gap_eV": 0.36, "stable_charges": [1, 0], "transition_levels": [{"charges": "+1/0", "above_valence_band_eV": 0.15, "below_conduction_band_eV": 0.21}]}, "structure": {"cell": {"a": 6.36, "b": 7.924, "c": 15.003, "beta": 106.88}, "sites": [["Nb", "4e", 0.1466, 0.0367, 0.2497], ["Nb", "4e", 0.3536, 0.7124, 0.2501], ["Si", "4e", 0.2499, 0.1255, 0.7503], ["Te", "4e", 0.0631, 0.2347, 0.881], ["Te", "4e", 0.1156, 0.733, 0.8808], ["Te", "4e", 0.3845, 0.5176, 0.6188], ["Te", "4e", 0.4362, 0.017, 0.6193]], "relaxed_in": "r²SCAN+rVV10", "starting_structure": "a calculated one from the Materials Project"}, "ground_state": {"method": "r²SCAN+rVV10", "program": "our DFT code", "energy_above_hull_meV_per_atom": 0, "magnetic_order": "none"}, "notes_on_the_results": {"notes": ["Those differ slightly, which adds to the error of any difference between the runs, and can by itself fail a check.", "Charges from +1 to −1 were calculated, in a supercell of 56 atoms whose images lie 10.2 Å apart. There, at one mean-value k-point, away from Γ, VASP relaxed 15 defect structures with PBEsol, and then, with r²SCAN+rVV10, the best at each charge that the defect held. A relaxation stops, often at its first step in the second functional, once it is predicted to gain under 4 meV more in the first or 8 meV in the second, and that gain is counted. One that runs out of steps may have up to 50 meV left. The size correction (after Kumagai and Oba) uses a static permittivity of 9 to 23 by axis, from our DFT code's perturbation theory with r²SCAN. That functional gives this crystal a direct gap of only 0.41 eV, so the permittivity is a rough one, from a coarse k-mesh that avoids the points of high symmetry.", "VASP then ran DD-RSH-CAM on three of the defect's structures and on the perfect cell, with the atoms held. Those are the states that were stable in r²SCAN or might become so, and the hybrid hasn't tested any other charge. The valence-band top is the perfect cell's highest level, moved by DD-RSH-CAM's own step from its k-point to the true top, and the gap of 0.4 eV is DD-RSH-CAM's by our DFT code. These values leave out spin–orbit coupling, which hardly changes the ground state's gap. The step from the perfect cell's highest filled level to the valence-band top is 0.35 eV, by two DD-RSH-CAM runs in our DFT code on r²SCAN+rVV10's structures: the perfect supercell at its one k-point, and the crystal's own cell on a k-mesh. Having only one k-point shifts that level, usually downwards through the exact exchange, and counting the step from it cancels that error. DD-RSH-CAM's share of exact exchange falls from 100% at short range to 6% at long range, which is the inverse of the crystal's electronic permittivity, and is half way between at 0.4 Å. Where a band edge is made of d levels whose shell isn't full, DD-RSH-CAM's gap can be far too wide: by 1 to 3 eV in the monoxides from MnO to NiO (Liu et al., 2020, J. Phys.: Condens. Matter 32, 015502). In our tests it is 0.7 eV too wide in TiO₂, whose shell is empty, and in LiCoO₂, whose cobalt has no moment, it is 6.5 eV where HSE06 gives 4.2.", "As the Fermi level rises through the gap, the defect's charge goes from +1 to 0. (+1/0) lies 0.15 eV above the valence-band top and 0.21 eV below the conduction-band bottom. No negative state was found to be stable in the gap (though the crossing (0/−1) lies only 0.08 eV inside the conduction band).", "Counting from the valence-band top, the study from r²SCAN+rVV10's energies, in HSE06's gap of 0.4 eV, has (+1/0) at 0.16 eV. That puts (+1/0) 0.22 eV below HSE06's conduction-band bottom.", "At a charge of +1, it has 1 Si at 1.69 Å and 2 Nb at 1.90 to 1.96 Å. At a charge of 0, with one unpaired electron and 70% of the atoms' spin on eight Nb, it has 1 Si at 1.69 Å and 2 Nb at 1.90 to 1.97 Å.", "The remaining notes are on the crystal's structure and ground state.", "The ground state's band edges weren't searched for again with spin–orbit coupling, so its gap with that may be too wide.", "In r²SCAN+rVV10, a gap as narrow as this crystal's is often half the real one, or less."]}, "run_times": {"this_property": ["Our DFT code, r²SCAN DFPT permittivity and Born charges with their ground state (28 atoms, 60 k-points, 192-point k-mesh for the density and further k-points of its own for the field's response): 19 min on 32 vCPUs (AMD EPYC).", "Our DFT code, RPA@r²SCAN dielectric matrix at one q-point with its ground state (28 atoms, 2 k-points, 3,018 empty bands, 100 eV screening cutoff): 5.6 min on 16 vCPUs (AMD EPYC).", "Our DFT code, DD-RSH-CAM single point, 2 runs (28 atoms, 16 k-points): 5.2 to 5.5 min each on 32 vCPUs (AMD EPYC).", "Our DFT code, DD-RSH-CAM's screened stand-in single point with band energies, 3 runs (28 atoms, 16 k-points): from 5.7 min (bands at 3 k-points) to 11 min (bands at 8 k-points) on 32 vCPUs (AMD EPYC), summing to 27 min.", "Our DFT code, r²SCAN single point (28 atoms, 18 k-points): 20 s on 4 vCPUs (AMD EPYC).", "Our DFT code, r²SCAN single point (28 atoms, 60 k-points): 23 s on 16 vCPUs (AMD EPYC).", "Our DFT code, r²SCAN single point with band energies, 2 runs (28 atoms, 36 k-points): 29 s (bands at 26 k-points) and 50 s (bands at 92 k-points) on 16 vCPUs (AMD EPYC).", "Our DFT code, HSE06 single point with band energies, 3 runs (28 atoms, 16 k-points): from 5.5 min (bands at 3 k-points) to 8.8 min (bands at 9 k-points) on 32 vCPUs (AMD EPYC), summing to 23 min.", "Our DFT code, HSE06 single point (28 atoms, 16 k-points): 3.8 min on 32 vCPUs (AMD EPYC).", "Our DFT code, r²SCAN single point with band energies (28 atoms, 30 k-points, bands at 4 k-points): 14 s on 16 vCPUs (AMD EPYC).", "Our DFT code, r²SCAN DFPT permittivity and Born charges with their ground state (28 atoms, 18 k-points): 17 min on 16 vCPUs (AMD EPYC).", "Our DFT code, r²SCAN DFPT Γ-point phonons with their ground state (28 atoms, 18 k-points): 2.8 h on 16 vCPUs (AMD EPYC).", "pydefect, finite-size charge corrections, 17 runs: 2 to 4 s each on 4 vCPUs, summing to 52 s.", "Our DFT code, DD-RSH-CAM single point of the perfect supercell for the step to the valence-band top (56 atoms, 1 k-point): 40 s on 16 vCPUs (Intel Xeon).", "Our DFT code, DD-RSH-CAM single point with band edges for the step to the valence-band top (28 atoms, 32 k-points): 2.0 min on 16 vCPUs (Intel Xeon).", "Its runs, timed or not, include those on the perfect crystal, and the semilocal search for the defect's structures."]}}